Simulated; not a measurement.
{"formula": "NaTl2RhF6", "space_group": "Fm-3m", "property": "band gap under pressure", "method": {"name": "r²SCAN, from cells of slightly less and more volume with the shape and atoms relaxed, at 0 K", "program": "dft", "known_error": "In our tests of r²SCAN on nine mostly stiff crystals without moments, the gap's dE/d ln V was on average 1.0 eV from the measured one and its dE/dP 7 meV per GPa, though a soft crystal's error per GPa can be many times that."}, "notes": ["The slopes leave out spin–orbit coupling, which can change them.", "The remaining notes are on the crystal's structure and ground state.", "In our tests on compounds of Rh, Ir, Pd, Pt or Au with oxygen or a halogen, the gap in r²SCAN was typically 30 to 50% narrower than HSE06's, which may itself be too wide.", "With spin–orbit coupling a gap in r²SCAN is usually too narrow, so it needn't be nearer the real one than the gap without."], "structure": {"cell": {"a": 8.484}, "sites": [["Na", "4a", 0, 0, 0], ["Tl", "8c", 0.25, 0.25, 0.25], ["Rh", "4b", 0.5, 0.5, 0.5], ["F", "24e", 0.2657, 0, 0]], "relaxed_in": "r²SCAN", "starting_structure": "a measured one from the Crystallography Open Database"}, "values": {"gap_slope_with_pressure_meV_per_GPa": 22.2, "gap_slope_with_log_volume_eV": -1.16, "least_direct_gap_slope_with_log_volume_eV": -1.06, "hydrostatic_bulk_modulus_GPa": 52.3}, "ground_state": {"method": "r²SCAN", "program": "dft", "energy_above_hull_meV_per_atom": 0, "band_gap_eV": 2.39, "band_gap_with_spin_orbit_eV": 2.24, "magnetic_order": "none"}, "notes_on_the_results": {"notes": ["With 2% less and more volume (steps of 0.02 in ln V), and the shape and atoms relaxed, the pressure changes by +1.11 and −0.98 GPa, which is a bulk modulus of 52.3 GPa.", "The r²SCAN gap changes by +24 meV when squeezed and by −23 meV when stretched, so dE/d ln V is −1.16 eV and dE/dP is 22.2 meV per GPa.", "The least direct gap changes by +21 meV when squeezed and by −21 meV when stretched, so its dE/d ln V is −1.06 eV and its dE/dP is 20.3 meV per GPa."]}, "run_times": {"this_property": ["r²SCAN relaxation in a fixed cell, 3 runs (10 atoms, 7×7×7 k-mesh): from 9 s (1 step) to 14 s (3 steps) on 4 vCPUs (AMD EPYC), summing to 36 s.", "r²SCAN single point with band energies, 3 runs (10 atoms, 4×4×4 k-mesh, bands at 25 k-points): 6 to 8 s each on 4 vCPUs (AMD EPYC), summing to 20 s.", "Together these used 3.7 vCPU-minutes."]}}